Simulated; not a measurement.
{"formula": "Ba2Mg3In4", "space_group": "Cmce", "property": "orbital make-up of the electronic states", "method": {"name": "r²SCAN, with Löwdin's projections of the states", "program": "our DFT code", "known_error": "In our tests on 61 crystals, our DFT code and VASP agreed within 0.05 eV on a centre and 1 point on a share nine times in ten, but another choice of orbitals often changes a share by 10 to 60% of itself, and typically moves a centre by 0.1 eV, or by 0.3 for an early metal's d and 0.7 for a metal's p."}, "notes": ["Our DFT code projects the states on free atoms' orbitals, made orthogonal by Löwdin's method, and our own script averages over energy, so counts and shares are approximate.", "A shell's centre is the mean energy of the middle 80% of its filled states, over all its element's atoms, and its marks are the means around their 10% and 90% points. Its count includes its share of the bonds, so a formally empty shell has one too.", "Energies are from the Fermi level, and states are counted down to −17 eV. A shell may have gaps between its marks, so its centre is a mean and needn't be a level. Weight in a distant band can pull a mark far out, and the centre too.", "Densities of states are of both spins, and are converged to about 5%, except beside narrow peaks and in dips. Those at the Fermi level are averaged over about 0.1 eV, so beside a steep edge they take in its tail.", "The rest of the states lies in shells that aren't named, such as most elements' outer s, or in no orbital, as between the atoms. Most metals' empty p shells aren't projected on, so their neighbours' counts and shares take in part of that weight.", "The empty d shell of Ba is projected on for the shares, and not for the counts.", "The d shell of Ba is wide enough to take in part of the neighbours' states, so its weight at the Fermi level can be too high.", "These states are calculated without spin–orbit coupling, which would split Ba 5p and In 5p."], "structure": {"cell": {"a": 6.648, "b": 18.245, "c": 8.824}, "sites": [["Ba", "8f", 0, 0.1018, 0.3948], ["Mg", "4a", 0, 0, 0], ["Mg", "8e", 0.25, 0.2682, 0.25], ["In", "8e", 0.25, 0.4312, 0.25], ["In", "8f", 0, 0.1722, 0.0013]], "relaxed_in": "r²SCAN", "starting_structure": "a calculated one from the Alexandria database"}, "values": {"filled_shells": {"Ba 5p": {"electrons_per_atom": 6.0, "centre_eV": -13.96, "lower_mark_eV": -14.2, "upper_mark_eV": -13.8}, "In 5s": {"electrons_per_atom": 1.5, "centre_eV": -5.21, "lower_mark_eV": -7.3, "upper_mark_eV": -2.1}, "In 5p": {"electrons_per_atom": 2.9, "centre_eV": -1.91, "lower_mark_eV": -5.6, "upper_mark_eV": -0.4}}, "states_at_the_fermi_level_per_eV_per_atom": 0.52, "mean_states_per_eV_per_atom_in_ranges_from_the_fermi_level": {"−1.5 to 0 eV": 0.55, "−0.3 to 0 eV": 0.42, "0 to 0.3 eV": 0.56, "0 to 1.5 eV": 0.49}, "shares_at_the_fermi_level_percent": {"In 5p": 49, "Ba 5d": 32, "In 5s": 6, "the rest": 14}, "states_at_the_fermi_level_per_eV_per_atom_of_its_element": {"Ba 5d": 0.75, "In 5s": 0.072, "In 5p": 0.57}}, "ground_state": {"method": "r²SCAN", "program": "our DFT code", "energy_above_hull_meV_per_atom": 99, "magnetic_order": "none"}, "notes_on_the_results": {"notes": ["Within 1.5 eV of the Fermi level the density of states, per eV and atom and averaged over about 0.1 eV, is highest (0.69) at −0.65 eV. Within 1.5 eV of the Fermi level it is lowest (0.39) at −0.20 eV."]}, "run_times": {"this_property": ["Our DFT code, r²SCAN single point with density of states, 2 runs (18 atoms, 144 k-points, 968-point k-mesh for the density of states): 2.2 to 2.8 min each on 16 vCPUs (Intel Xeon).", "Of these, the runs added for the analysis of the shells (methods run: r²SCAN) used 35 vCPU-minutes.", "Of these, the runs added for the analysis of the Fermi level (methods run: r²SCAN) used 45 vCPU-minutes.", "A calculation may also rest on runs that weren't added for it."]}}